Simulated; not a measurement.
{"material": "amorphous SiO₂/largely crystalline HfO₂ with an oxide layer of 50% V and 50% Zr", "family": "dipole layers between amorphous silica and largely crystalline hafnia", "design": {"dopant": "V", "codopant": "Zr", "share": 50}, "added_cations_1e14_per_cm2": {"V": 3.63, "Zr": 3.63}, "method": "Learned potentials made this structure. NEP89 quenched the two films, and PET-MAD relaxed them, and then, with every mass set to 25 u, melted the middle of the stack at 5000 K, held it at 3200 K for 4.5 ps, cooled it to 1400 K in 9 ps and then to 100 K, and relaxed it. r²SCAN at 500 eV (PAW, Γ point, dipole correction) then relaxed it for up to 12 steps, towards 0.12 eV/Å. Atoms tagged 0 stayed where the potentials put them, and those tagged 2 moved as one body. The undoped stacks' and crystalline oxides' values were calculated beforehand in the DFT code, with the same PAW files. A threshold shift is the vacuum step of a blank, which is the same stack with a layer of HfO₂, less this stack's.", "check_against_measurements": "This method missed its check: for six elements, differences between mean shifts were 0.32 V off, where 0.25 was allowed and predicting no change gives 0.44. That supports a large change's direction, and not its size. The other quantities are unchecked. No measured shift was compared for V. No measured shift was compared for Zr.", "limits": "There is no silicon channel, gate metal or fixed charge, and the layer was put at the interface by hand. The potentials have no explicit long-range electrostatics. PET-MAD's energies favour large dipoles more than r²SCAN's do, so it probably exaggerates differences between layers. The slab's free faces can set its gap. The melt's height is fixed by an assumed volume for each oxide, which the added thickness mostly repeats.", "note": "This is one small glass. Its step scatters from glass to glass by 0.6 to 1.2 V, depending on the layer, so only the mean of many is a prediction. A state's shares are as the DFT code divides it among the atoms, and another division would give other shares.", "zero_of_the_shifts": "The blank only adds HfO₂ to HfO₂, which should shift nothing, yet its vacuum step lies 0.26 ± 0.05 V from that of the stack with no layer, for an unknown cause. So the zero of these shifts is unsure by about that much, and those from the blank were mostly more negative than the measured ones. This layer's mean shift is negative from the blank and positive from the stack with no layer, so the calculation doesn't show which way it moves a threshold.", "threshold_shift_of_all_cells_V": {"mean": -0.211, "standard_error": 0.069, "cells": 127, "mean_from_the_stack_with_no_layer": 0.052}, "r2SCAN": {"vacuum_step_hafnia_less_silica_eV": -0.391, "slab_gap_eV": 1.811, "highest_filled_state_shares": {"O": 0.95, "Si": 0.0, "Hf": 0.05, "Zr": 0.0, "V": 0.0}, "lowest_empty_state_shares": {"O": 0.25, "Si": 0.0, "Hf": 0.03, "Zr": 0.01, "V": 0.71}, "threshold_shift_V": -1.47, "largest_force_left_eV_per_angstrom": 0.106, "dopants": {"V": {"effective_coordination_number": 4.07, "oxygen_bond_angstrom": 1.73, "share_of_its_oxygens_on_Si": 0.06, "share_of_its_oxygens_on_Hf": 0.94}, "Zr": {"effective_coordination_number": 4.76, "oxygen_bond_angstrom": 2.027, "share_of_its_oxygens_on_Si": 0.53, "share_of_its_oxygens_on_Hf": 0.53}}, "Si_O_Si_bridges": 42, "oxygens_on_one_Si": 12, "O_O_bonds": 0}, "structure_from_the_learned_potentials": {"cell_angstrom": [10.5, 10.5, 30.0], "elements": "O O O O Si O Si O O O O O Si O O Si Si Si O Si Si O O O Si O Si O O Si O O O Si O O O O O Si Si O O Si O O O O O Si Si O O O O O O Si Si O Si O O O Si Si O O Si O O Si O Hf Hf O O O O O O O O O O O O Hf O O Hf Hf O O O Hf Hf O O Hf O Hf Hf O Hf Hf Hf Hf O O Hf O Hf O O O O O O O O O O Hf O O O O Hf Hf Hf Hf O O O O Hf O Hf O O Hf O O Zr O O V V Zr O O O Zr Zr O O O O O O V O O O O O O V O", "tags": "01001111001000010100011011110001001000001110110010001011111100011010110121211222221112211222122211121112112111222212111121112122211212222221211111111111111111111111111111", "positions_angstrom": [[7.958, 3.794, 7.834], [6.154, 8.383, 10.187], [5.118, 6.359, 5.534], [9.864, 5.05, 6.283], [2.986, 9.507, 9.768], [0.952, 2.817, 10.022], [3.582, 7.032, 11.756], [6.067, 10.332, 12.337], [9.252, 0.925, 7.985], [0.346, 1.408, 5.852], [4.331, 5.727, 11.065], [6.62, 9.999, 7.848], [1.799, 3.466, 8.796], [5.679, 4.941, 7.622], [5.818, 0.955, 5.674], [0.718, 7.238, 12.113], [1.825, 1.175, 6.53], [7.167, 7.576, 11.186], [1.164, 7.209, 6.74], [4.845, 2.131, 6.225], [5.746, 4.946, 5.99], [5.847, 3.797, 9.888], [3.748, 3.136, 11.644], [1.703, 10.051, 6.535], [1.067, 1.315, 10.646], [8.182, 6.692, 10.295], [6.747, 6.442, 13.98], [8.098, 8.739, 11.85], [5.318, 7.782, 7.863], [0.31, 5.913, 7.314], [3.46, 8.271, 6.188], [1.298, 1.701, 12.242], [8.858, 8.914, 9.014], [5.643, 9.071, 8.796], [6.544, 6.677, 12.367], [2.117, 8.838, 8.614], [7.311, 4.863, 5.525], [4.976, 3.59, 5.473], [1.847, 2.175, 7.818], [2.095, 8.552, 7.015], [9.415, 7.482, 9.595], [1.07, 8.55, 13.059], [7.814, 0.439, 10.39], [9.296, 1.217, 6.355], [10.189, 6.296, 12.89], [3.262, 3.952, 9.29], [4.357, 10.012, 9.114], [9.771, 6.56, 8.34], [1.058, 0.107, 14.734], [6.4, 3.652, 8.306], [5.002, 7.804, 6.263], [8.697, 2.614, 5.779], [0.148, 7.67, 10.655], [8.28, 0.032, 5.806], [10.297, 0.394, 10.313], [9.78, 8.69, 15.015], [2.099, 6.412, 12.026], [9.018, 0.032, 9.342], [7.591, 10.29, 11.886], [3.297, 8.315, 10.782], [6.719, 10.214, 6.21], [3.318, 1.574, 5.952], [5.481, 2.404, 7.735], [1.497, 8.391, 15.93], [0.806, 9.012, 14.576], [8.514, 4.124, 6.337], [2.338, 0.38, 10.315], [6.064, 8.851, 5.586], [4.336, 4.17, 10.492], [7.242, 7.829, 14.626], [1.253, 4.799, 8.047], [2.891, 2.235, 12.702], [6.29, 2.412, 22.703], [4.084, 9.368, 20.239], [7.755, 2.41, 24.096], [10.174, 1.867, 18.506], [10.158, 4.442, 20.684], [1.037, 5.913, 22.706], [1.037, 9.417, 22.703], [1.04, 2.416, 22.713], [9.013, 9.426, 22.505], [3.801, 7.666, 24.462], [4.777, 0.703, 20.787], [4.131, 3.436, 18.594], [10.379, 6.313, 18.543], [6.607, 4.158, 24.525], [3.764, 9.427, 22.506], [5.155, 9.797, 16.917], [6.01, 10.107, 14.995], [3.799, 4.164, 24.473], [5.177, 7.661, 22.996], [7.76, 5.909, 24.095], [3.119, 5.503, 16.339], [1.362, 7.665, 24.515], [9.015, 2.413, 22.514], [5.171, 0.663, 22.995], [2.706, 3.476, 15.911], [2.18, 9.011, 20.312], [5.513, 5.536, 17.751], [10.421, 0.666, 22.998], [0.027, 0.676, 20.902], [5.186, 5.843, 19.833], [0.307, 9.344, 20.172], [6.612, 7.66, 24.521], [1.578, 5.601, 20.083], [2.129, 10.362, 16.894], [7.76, 9.414, 24.092], [0.644, 2.462, 20.086], [8.751, 8.312, 19.679], [2.288, 1.5, 19.683], [2.509, 5.913, 24.092], [6.287, 9.412, 22.706], [2.508, 2.414, 24.1], [9.047, 4.164, 24.469], [5.993, 9.133, 18.886], [1.356, 0.662, 24.524], [5.07, 4.159, 20.877], [9.073, 1.062, 15.693], [0.516, 9.456, 18.126], [9.117, 3.821, 17.262], [9.046, 0.662, 24.47], [3.214, 6.245, 19.385], [2.205, 3.864, 20.779], [9.014, 6.156, 20.364], [6.604, 0.663, 24.521], [4.181, 7.843, 13.039], [3.798, 0.666, 24.469], [1.359, 4.166, 24.527], [10.424, 7.665, 22.993], [3.807, 2.516, 20.425], [8.496, 1.682, 17.592], [10.423, 4.162, 23.001], [7.22, 5.891, 19.849], [9.014, 5.915, 22.509], [9.052, 7.666, 24.462], [3.767, 5.91, 22.509], [2.508, 9.417, 24.09], [3.764, 2.418, 22.514], [5.172, 4.159, 23.0], [3.604, 10.03, 15.56], [6.288, 5.908, 22.71], [10.268, 7.841, 17.059], [5.032, 7.66, 20.82], [8.39, 8.467, 17.156], [9.725, 5.047, 14.294], [4.935, 1.228, 17.488], [7.814, 5.249, 14.194], [7.687, 9.346, 18.723], [5.284, 2.85, 17.487], [4.587, 9.777, 13.6], [3.596, 0.834, 12.98], [0.209, 7.357, 20.887], [9.806, 3.204, 13.604], [7.929, 9.564, 15.324], [10.077, 1.369, 13.952], [1.151, 4.2, 18.45], [4.78, 3.369, 15.939], [4.804, 7.789, 16.593], [7.212, 10.472, 17.09], [9.96, 6.126, 16.077], [8.205, 0.335, 19.264], [10.481, 4.715, 17.257], [8.583, 0.358, 13.094], [2.148, 1.798, 16.733], [5.425, 5.896, 14.765], [2.575, 3.103, 14.009], [0.733, 4.141, 15.751], [6.934, 2.866, 17.973], [4.708, 6.131, 16.367], [3.512, 9.718, 18.199]]}, "structure_after_r2SCAN": {"cell_angstrom": [10.5, 10.5, 30.0], "elements": "O O O O Si O Si O O O O O Si O O Si Si Si O Si Si O O O Si O Si O O Si O O O Si O O O O O Si Si O O Si O O O O O Si Si O O O O O O Si Si O Si O O O Si Si O O Si O O Si O Hf Hf O O O O O O O O O O O O Hf O O Hf Hf O O O Hf Hf O O Hf O Hf Hf O Hf Hf Hf Hf O O Hf O Hf O O O O O O O O O O Hf O O O O Hf Hf Hf Hf O O O O Hf O Hf O O Hf O O Zr O O V V Zr O O O Zr Zr O O O O O O V O O O O O O V O", "tags": "01001111001000010100011011110001001000001110110010001011111100011010110121211222221112211222122211121112112111222212111121112122211212222221211111111111111111111111111111", "positions_angstrom": [[7.958, 3.794, 7.834], [6.156, 8.375, 10.166], [5.118, 6.359, 5.534], [9.864, 5.05, 6.283], [2.977, 9.527, 9.764], [0.924, 2.831, 10.0], [3.56, 7.042, 11.743], [5.999, 10.289, 12.256], [9.252, 0.925, 7.985], [0.346, 1.408, 5.852], [4.301, 5.747, 11.023], [6.62, 9.999, 7.848], [1.799, 3.466, 8.796], [5.679, 4.941, 7.622], [5.818, 0.955, 5.674], [0.705, 7.285, 12.079], [1.825, 1.175, 6.53], [7.171, 7.579, 11.163], [1.164, 7.209, 6.74], [4.845, 2.131, 6.225], [5.746, 4.946, 5.99], [5.848, 3.807, 9.883], [3.747, 3.162, 11.63], [1.703, 10.051, 6.535], [1.045, 1.332, 10.632], [8.193, 6.693, 10.286], [6.698, 6.52, 13.939], [8.091, 8.758, 11.811], [5.318, 7.782, 7.863], [0.31, 5.913, 7.314], [3.46, 8.271, 6.188], [1.284, 1.734, 12.211], [8.858, 8.914, 9.014], [5.643, 9.071, 8.796], [6.527, 6.668, 12.313], [2.117, 8.838, 8.614], [7.311, 4.863, 5.525], [4.976, 3.59, 5.473], [1.847, 2.175, 7.818], [2.095, 8.552, 7.015], [9.417, 7.488, 9.587], [1.047, 8.612, 12.995], [7.784, 0.448, 10.358], [9.296, 1.217, 6.355], [10.137, 6.37, 12.828], [3.265, 3.943, 9.272], [4.357, 10.012, 9.114], [9.771, 6.56, 8.34], [0.974, 0.19, 14.65], [6.4, 3.652, 8.306], [5.002, 7.804, 6.263], [8.697, 2.614, 5.779], [0.164, 7.704, 10.609], [8.28, 0.032, 5.806], [10.269, 0.409, 10.324], [9.693, 8.784, 14.905], [2.072, 6.434, 12.01], [9.006, 0.032, 9.339], [7.533, 10.292, 11.849], [3.275, 8.354, 10.799], [6.719, 10.214, 6.21], [3.318, 1.574, 5.952], [5.481, 2.404, 7.735], [1.408, 8.469, 15.849], [0.727, 9.093, 14.498], [8.514, 4.124, 6.337], [2.313, 0.408, 10.265], [6.064, 8.851, 5.586], [4.333, 4.184, 10.476], [7.102, 7.966, 14.509], [1.253, 4.799, 8.047], [2.866, 2.267, 12.676], [6.209, 2.472, 22.556], [3.988, 9.43, 20.132], [7.674, 2.47, 23.948], [10.097, 1.981, 18.392], [10.099, 4.503, 20.535], [0.956, 5.972, 22.559], [0.956, 9.477, 22.555], [0.959, 2.475, 22.565], [8.932, 9.485, 22.358], [3.72, 7.726, 24.314], [4.693, 0.767, 20.642], [4.009, 3.527, 18.43], [10.293, 6.371, 18.417], [6.526, 4.218, 24.378], [3.683, 9.486, 22.359], [5.086, 9.894, 16.833], [5.929, 10.266, 14.924], [3.718, 4.224, 24.325], [5.096, 7.72, 22.849], [7.678, 5.969, 23.947], [3.023, 5.601, 16.208], [1.281, 7.725, 24.368], [8.934, 2.473, 22.366], [5.09, 0.722, 22.848], [2.624, 3.554, 15.866], [2.084, 9.077, 20.168], [5.413, 5.61, 17.64], [10.34, 0.725, 22.85], [-0.031, 0.741, 20.765], [5.11, 5.914, 19.72], [0.21, 9.405, 20.063], [6.531, 7.72, 24.374], [1.519, 5.675, 20.008], [2.044, 10.424, 16.826], [7.678, 9.474, 23.944], [0.573, 2.522, 19.989], [8.712, 8.371, 19.486], [2.211, 1.582, 19.523], [2.428, 5.972, 23.944], [6.206, 9.472, 22.559], [2.427, 2.474, 23.953], [8.966, 4.224, 24.322], [5.943, 9.185, 18.769], [1.274, 0.722, 24.377], [5.006, 4.21, 20.724], [8.996, 1.189, 15.618], [0.425, 9.548, 18.015], [9.037, 3.954, 17.17], [8.965, 0.722, 24.323], [3.136, 6.307, 19.268], [2.141, 3.924, 20.655], [8.937, 6.206, 20.218], [6.523, 0.722, 24.374], [4.166, 7.827, 13.029], [3.716, 0.725, 24.321], [1.278, 4.226, 24.379], [10.343, 7.725, 22.846], [3.736, 2.579, 20.279], [8.413, 1.795, 17.518], [10.342, 4.222, 22.854], [7.136, 5.991, 19.714], [8.933, 5.975, 22.362], [8.97, 7.726, 24.315], [3.686, 5.97, 22.362], [2.427, 9.477, 23.943], [3.683, 2.477, 22.367], [5.09, 4.219, 22.853], [3.526, 10.086, 15.478], [6.207, 5.968, 22.562], [10.171, 7.924, 16.97], [4.946, 7.727, 20.688], [8.282, 8.535, 17.0], [9.691, 5.089, 14.21], [4.889, 1.316, 17.42], [7.791, 5.364, 14.222], [7.626, 9.428, 18.572], [5.212, 2.952, 17.371], [4.527, 9.791, 13.564], [3.57, 0.866, 12.931], [0.121, 7.414, 20.754], [9.718, 3.265, 13.448], [7.85, 9.689, 15.203], [9.988, 1.451, 13.896], [1.114, 4.286, 18.311], [4.706, 3.429, 15.816], [4.735, 7.884, 16.455], [7.153, 10.566, 16.992], [10.005, 6.216, 15.946], [8.141, 0.412, 19.152], [10.432, 4.803, 17.156], [8.471, 0.391, 13.08], [2.09, 1.857, 16.641], [5.379, 5.938, 14.702], [2.534, 3.148, 13.966], [0.635, 4.136, 15.64], [6.857, 2.986, 17.894], [4.613, 6.222, 16.262], [3.447, 9.797, 18.099]]}, "run_times": ["melt and quench of 2 cells with the learned potential PET-MAD, 64 runs (170 atoms): 2,926 to 6,431 s each on 4 vCPUs (AMD EPYC, Intel Xeon).", "r²SCAN relaxation, 128 runs (170 atoms): 110 to 1,240 s each on 16 vCPUs (AMD EPYC, Intel Xeon).", "HSE06 single point, 3 runs (170 atoms): 637 to 2,384 s each on 16 vCPUs (AMD EPYC, Intel Xeon)."]}